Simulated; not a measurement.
{"formula": "Ta5Cr", "space_group": "C2/m", "property": "plasma frequency and Fermi velocity", "method": {"name": "r²SCAN", "program": "The DFT code and BoltzTraP2 26.3.1", "known_error": "In our tests on 28 metals, its plasma frequencies missed the measured ones by 13% in the median and were mostly too high, most of all in the magnets Fe and FeSn, at 1.7 and 2.6 times the measured."}, "notes": ["BoltzTraP2 interpolated the bands from 12808 irreducible k-points. The sums over the Fermi surface are at 300 K, without spin–orbit coupling. The plasma frequency is Drude's, unscreened. All electrons are taken to have one mean free path λ, which isn't calculated. Correlations that make electrons heavier are left out.", "These are the figures of the magnetic order that is given, and can change much with that order.", "The remaining notes are on the crystal's structure and ground state.", "r²SCAN puts the magnetic metals Cr, Fe and Co too low in energy beside many of their compounds, so one that has been made can seem unstable, most of all where that element is among its competing phases."], "caution": "The crystal's structure or ground state is in some doubt; see the notes after the results.", "values": {"plasma_frequency_eV": 5.75, "rms_fermi_velocity_1e5_m_per_s": 4.46, "resistivity_times_mean_free_path_1e-16_ohm_m2": 6.94, "lowest_plasma_frequency_eV": 4.26, "highest_plasma_frequency_eV": 7.08, "resistivity_times_mean_free_path_along_best_axis_1e-16_ohm_m2": 4.45, "resistivity_times_mean_free_path_along_worst_axis_1e-16_ohm_m2": 12.9}, "structure": {"cell": {"a": 10.291, "b": 3.207, "c": 6.517, "beta": 108.35}, "sites": [["Ta", "2a", 0, 0, 0], ["Ta", "4i", 0.3372, 0, 0.1804], ["Ta", "4i", 0.3432, 0, 0.6587], ["Cr", "2c", 0, 0, 0.5]], "relaxed_in": "r²SCAN", "starting_structure": "a calculated one from the Alexandria database"}, "ground_state": {"method": "r²SCAN", "program": "dft", "energy_above_hull_meV_per_atom": 78, "magnetic_order": "antiferromagnetic", "kind_of_order_is_decided_in_this_method": false}, "notes_on_the_results": {"notes": ["The plasma frequency is 7.08 eV along b, 5.55 at 8° from the normal to the ab plane and 4.26 at 8° from a, with a root mean square of 5.75. On their own k-mesh, these sums have 1.08 states per eV and atom at the Fermi level.", "The resistivity times λ is 4.45 × 10⁻¹⁶ Ω m² along b, 7.66 at 8° from c and 12.9 at 8° from the normal to the bc plane, with a harmonic mean of 6.94.", "The remaining notes are on the crystal's structure and ground state.", "The magnetic order is undecided, since the lowest states are too close to rank with confidence. DFT often gives a metal weak moments that the real one lacks, so this one's may not be real."]}, "run_times": {"this_property": ["r²SCAN single point with band energies, 46 runs (12 atoms, 480 k-points, spin-polarised): from 34 s (bands at 545 k-points) to 3.6 min (bands at 382 k-points) on 16 vCPUs, summing to 51 min.", "BoltzTraP2, band interpolation and Boltzmann transport, 4 runs (12 atoms, 32 bands): from 11 s (111 irreducible k-points) to 31 s (2,166 irreducible k-points) on 4 vCPUs (AMD EPYC), summing to 67 s.", "BoltzTraP2, band interpolation and Boltzmann transport, 2 runs (12 atoms, 32 bands): 1.8 min (5,994 irreducible k-points) and 7.5 min (12,808 irreducible k-points) on 32 vCPUs.", "Together these used 19 vCPU-hours."]}}